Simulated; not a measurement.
{"formula": "Sr3Zn4Si4", "space_group": "Immm", "property": "optical response and colour of a metal", "method": {"name": "r²SCAN", "program": "dft", "known_error": "In our tests on 21 metals, its reflectance near 633 nm missed the measured one by 4 percentage points in the median, but by 19 to 28 in copper, TiN and AuAl₂, and in an earlier test by 38 in VN."}, "notes": ["The spectrum is that of independent particles, without local fields or spin–orbit coupling. The free electrons' damping isn't calculated, but taken as 0.1 eV. The transitions between bands are smeared by 0.1 eV, and their lifetimes, which would smooth peaks and dips, are left out.", "A reflectance is a flat surface's at normal incidence, and the colour is that of its mirror reflection in daylight. They and ε are means over polarisations. The film is free-standing and has that mean ε, and the sunlight is AM1.5G. The sphere is far smaller than the wavelength, and a value for a range is a mean over photon energy.", "The lowest plasmon is taken as the first energy at which ε₁ rises through zero with an ε₂ under 2, or under 5 if that zero is sharp. The strongest peak of energy loss can lie far higher. Over 8 eV ε₁ often grazes zero, so the plasmon can be many eV wide, and another zero could have counted. Its energy hasn't been tested against measurement."], "values": {"unscreened_plasma_energy_of_free_electrons_eV": 3.07, "least_unscreened_plasma_energy_over_polarisations_eV": 1.31, "polarisation_of_plasmon_and_onset": "along a", "lowest_plasmon_eV": 12.92, "interband_onset_eV": null, "reflectance_percent": {"450 nm": 52, "550 nm": 45, "633 nm": 40, "650 nm": 40}, "permittivity_at_633_nm": {"ε1": 11, "ε2": 12}, "interband_ε2": {"0.5 eV": 12, "0.75 eV": 15, "1 eV": 13, "1.25 eV": 14, "1.5 eV": 8.4, "2 eV": 12, "3 eV": 15, "5 eV": 7.4}, "colour_CIELAB": {"L*": 73, "a*": -3, "b*": -7, "C*": 8}, "sunlight_absorbed_by_an_opaque_piece_percent": 55, "daylight_through_a_10_nm_film_percent": 27, "width_of_hyperbolic_range_eV": 0.32, "absorption_of_a_small_sphere_in_water_um2_per_um3": {"400 to 700 nm": 11, "700 to 1350 nm": 7.1}, "mean_interband_ε2_from_800_to_2500_nm": 13}, "structure": {"cell": {"a": 4.257, "b": 4.462, "c": 24.848}, "sites": [["Sr", "2a", 0, 0, 0], ["Sr", "4j", 0.5, 0, 0.1492], ["Zn", "4i", 0, 0, 0.251], ["Zn", "4j", 0.5, 0, 0.4046], ["Si", "4i", 0, 0, 0.4517], ["Si", "4j", 0.5, 0, 0.306]], "relaxed_in": "r²SCAN", "starting_structure": "a calculated one from the Open Quantum Materials Database"}, "ground_state": {"method": "r²SCAN", "program": "dft", "energy_above_hull_meV_per_atom": 9, "magnetic_order": "none"}, "notes_on_the_results": {"notes": ["The free electrons' plasma energy is 3.07 eV (3.7 along a, 3.5 along b and 1.3 along c). The plasmon is given for light polarised along a, where the crystal conducts best. That polarisation's ε₁ first rises through zero at 1.17 eV, but with an ε₂ of 9.5 that is too damped to count as a plasmon. The lowest zero that is sharp, or has little loss, is the plasmon at 12.92 eV.", "Up to 8 eV, the mean ε₂ of the transitions between bands has a local peak of 22 at 2.6 eV. For light polarised along a, the ε₂ of the transitions between bands is already over 1 at 0.3 eV, the lowest energy that is looked at, so no onset is given. A clear window, in which it stays under 1 just above the plasmon, is looked for only where the plasmon lies under 5 eV.", "At 633 nm, by axis, ε is 13 + 13i along a, 12 + 6.2i along b and 8.5 + 16i along c. Depending on the polarisation, it reflects 42% along a, 34% along b and 45% along c, a contrast of 11 points.", "Between 0.5 and 5 eV, a small sphere of it in water absorbs with its most prominent peak at 1.17 eV, where its cross-section for each volume is 8.9 μm² per μm³ and ε is 1.4 + 6.6i for the polarisation that absorbs most. By 5 eV that cross-section has risen further, to 71. The sphere's plasmon needs ε₁ near −3.5 and a small ε₂.", "From 0.3 eV, the lowest energy that is looked at, to 0.62 eV the crystal is hyperbolic: ε₁ is negative for one polarisation and positive for another, and in both larger in size than ε₂. The loss matters least at 0.37 eV, where ε is −89 + 44i along a, −87 + 35i along b and 30 + 14i along c. Its upper end is set by the positive ε₁, and just beyond it ε is 28 + 29i along c."]}, "run_times": {"this_property": ["r²SCAN single point with independent-particle optics (11 atoms, 240 k-points, 83 empty bands): 26 min on 4 vCPUs (AMD EPYC)."]}}